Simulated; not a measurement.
{"formula": "BaSr2Si3O9", "space_group": "P-1", "property": "relaxed structure and formation energy", "method": {"name": "r²SCAN", "program": "dft", "known_error": "On oxides and halides in our tests, it missed measured formation enthalpies by 0.07 eV per atom and volumes by 1% on average. Its competing phases and elements may have used any of our builds. Put on one zero, their energies agreed within 0.13 meV per atom in nine of ten, but about one magnetic run in fifty ended in another state."}, "notes": ["A learned potential took the relaxation's first steps, and DFT finished it. No distortion of lower symmetry was looked for, except any that an order of spins or orbitals brings, so the crystal may be unstable against one.", "The hull is built from a list of measured and predicted phases of these elements, in the same method. Most of those were relaxed by a learned potential and then loosely by DFT, which in a few left the potential's cell as it was.", "A label such as Sr1 counts that element's sites, in the structure's order.", "The formation energy is relative to bcc Ba, fcc Sr (ferromagnetic in r²SCAN, unlike the real metal; the moments lower that metal by about 8 meV per Sr atom), diamond Si and O₂ molecules.", "Our list of phases has no other structure of this formula, so none was compared.", "The gap in r²SCAN is typically 20 to 30% too narrow, by our tests."], "values": {"formation_energy_eV_per_atom": -3.259, "energy_above_hull_meV_per_atom": 2, "cohesive_energy_eV_per_atom": 6.27, "band_gap_eV": 5.23, "gap_is_direct": true, "least_direct_gap_eV": 5.23, "density_g_per_cm3": 4.13, "volume_Å3_per_atom": 14.49, "magnetic_order": "none", "dimensions_of_bonding": 3, "is_polar": false, "nearest_neighbours_Å": {"Si–O": 1.59, "Sr–O": 2.44, "Ba–O": 2.64}, "neighbours": {"Ba": "10 O at 2.64 to 3.59 Å and 3 Si (2 at 3.41 and 1 at 3.44 Å) [2 more O at 3.96 to 4.01 Å]", "Sr1": "8 O at 2.46 to 2.86 Å [2 more O at 3.40 to 3.44 Å]", "Sr2": "6 O at 2.44 to 2.63 Å [SrO₆ octahedron, angles 80 to 98°; 1 more O at 3.43 Å]", "Si1, Si2 and Si3": "4 O at 1.59 to 1.69 Å [SiO₄ tetrahedron, angles 100 to 117°]", "O1 and O6": "2 Si at 1.66 to 1.69 Å (123 to 126° apart), 1 Sr at 2.84 to 2.86 Å and 1 Ba at 3.56 to 3.59 Å", "O2": "2 Si at 1.68 Å (124° apart) and 2 Ba at 3.08 and 3.38 Å", "O3, O4 and O9": "1 Si at 1.59 to 1.61 Å, 2 Sr at 2.46 to 2.70 Å and 1 Ba at 2.64 to 2.80 Å", "O5": "1 Si at 1.60 Å, 2 Sr at 2.46 and 2.57 Å and 1 Ba at 3.07 Å", "O7": "1 Si at 1.60 Å, 1 Sr at 2.44 Å and 2 Ba at 2.71 and 2.87 Å", "O8": "1 Si at 1.60 Å and 3 Sr (1 at 2.57, 1 at 2.60 and 1 at 2.63 Å)"}, "shortest_distances_of_other_pairs_Å": {"Si–Si": 2.95, "Sr–Si": 3.36, "Sr–Sr": 3.75, "Ba–Sr": 3.89}, "lowest_mixture_of_other_formulas": [{"formula": "SrSiO3", "space_group": "C2/c", "share_of_atoms": 0.667, "formation_energy_eV_per_atom": -3.271, "structure_is_from": "the Materials Project"}, {"formula": "BaSiO3", "space_group": "C2/c", "share_of_atoms": 0.333, "formation_energy_eV_per_atom": -3.243, "structure_is_from": "the Materials Project"}], "energy_above_that_mixture_meV_per_atom": 2}, "structure": {"cell": {"a": 6.93, "b": 6.949, "c": 9.882, "alpha": 82.87, "beta": 69.8, "gamma": 77.03}, "sites": [["Ba", "2i", 0.1932, 0.0617, 0.1529], ["Sr", "2i", 0.2548, 0.736, 0.5019], ["Sr", "2i", 0.4307, 0.571, 0.831], ["Si", "2i", 0.013, 0.5597, 0.2025], ["Si", "2i", 0.2233, 0.2293, 0.5238], ["Si", "2i", 0.3415, 0.1058, 0.7853], ["O", "2i", 0.0029, 0.3526, 0.6421], ["O", "2i", 0.109, 0.2431, 0.8734], ["O", "2i", 0.1147, 0.6173, 0.761], ["O", "2i", 0.1532, 0.1209, 0.4207], ["O", "2i", 0.2496, 0.4932, 0.1012], ["O", "2i", 0.3081, 0.0535, 0.6361], ["O", "2i", 0.3824, 0.9149, 0.8875], ["O", "2i", 0.3903, 0.3684, 0.4488], ["O", "2i", 0.4764, 0.7708, 0.2482]], "relaxed_in": "r²SCAN", "before_relaxation": {"source": "a guess, made by putting other elements into another crystal's structure, and relaxing or resizing it with learned potentials", "space_group": "P-1", "cell": {"a": 6.929, "b": 6.95, "c": 9.892, "alpha": 83.07, "beta": 69.85, "gamma": 77.14}, "sites": [["Ba", "2i", 0.1948, 0.0644, 0.1511], ["Sr", "2i", 0.255, 0.7366, 0.5003], ["Sr", "2i", 0.4256, 0.5705, 0.8328], ["Si", "2i", 0.0145, 0.5602, 0.2054], ["Si", "2i", 0.2245, 0.2291, 0.5212], ["Si", "2i", 0.3389, 0.1058, 0.7844], ["O", "2i", 0.0028, 0.3521, 0.6389], ["O", "2i", 0.1054, 0.2426, 0.8712], ["O", "2i", 0.1137, 0.6162, 0.759], ["O", "2i", 0.1544, 0.1192, 0.4187], ["O", "2i", 0.2507, 0.4924, 0.1041], ["O", "2i", 0.3082, 0.0544, 0.634], ["O", "2i", 0.3768, 0.9148, 0.8863], ["O", "2i", 0.3913, 0.3681, 0.447], ["O", "2i", 0.4792, 0.7715, 0.2462]]}}, "notes_on_the_results": {"notes": ["Through its 10 O, Ba shares faces with 2 Sr, edges with 2 Ba, 1 Sr and 6 Si, and corners with 4 Sr and 2 Si. Through its 8 O, Sr1 shares faces with 2 Ba, edges with 4 Sr and 2 Si, and corners with 6 Si. Through its 6 O, Sr2 shares edges with 1 Ba and 3 Sr, and corners with 4 Ba and 6 Si. Through its 4 O, Si1 shares edges with 2 Ba, and corners with 1 Ba, 5 Sr and 2 Si (Si–O–Si 124 to 126°). Through its 4 O, Si2 shares edges with 1 Ba and 2 Sr, and corners with 1 Ba, 3 Sr and 2 Si (Si–O–Si 123 to 126°). Through its 4 O, Si3 shares edges with 3 Ba, and corners with 4 Sr and 2 Si (Si–O–Si 123 to 124°).", "The relaxed crystal is itself among the listed phases, one built by analogy with a form of BaCa₂Si₃O₉.", "No moments survive from a start with parallel spins.", "The band gap is direct, at Γ."]}, "run_times": {"relaxation_and_ground_state": ["The learned potential PET-MAD, first guess at the structure, which DFT may not use (30 atoms): 24 s on 4 vCPUs (AMD EPYC).", "r²SCAN single point, 2 runs (30 atoms): 14 s (24 k-points, spin-polarised) and 18 s (112 k-points) on 16 vCPUs (AMD EPYC).", "r²SCAN relaxation (30 atoms, 24 k-points, 5 steps): 13 s on 16 vCPUs (AMD EPYC).", "r²SCAN single point with band energies, 2 runs (30 atoms, 24 k-points): 12 s (bands at 22 k-points) and 22 s (bands at 104 k-points) on 16 vCPUs (AMD EPYC).", "Together these used 23 vCPU-minutes."]}}